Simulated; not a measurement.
{"formula": "Sr3Mn2PuO9", "space_group": "C2/m", "property": "band gap", "method": {"name": "HSE06, without phonons or spin–orbit coupling", "program": "dft", "known_error": "We have no test on such magnets, and in our tests on four magnetic dioxides of actinides HSE06 missed the measured gap by 0.3 eV on average."}, "notes": ["Whether the gap is direct is judged in the zone of the magnetic cell, which is twice as large as the crystal's primitive cell and folds its bands.", "Spin–orbit coupling, which is left out, splits a partly filled f shell, and may change this gap markedly.", "The remaining notes are on the crystal's structure and ground state.", "A partly filled 5f shell has several states in r²SCAN, and a calculation can end in one that is up to 0.1 eV per atom above the lowest, with another gap and another ranking of the magnetic orders. An order of the 5f electrons can distort a crystal far more here than it really does: in our tests it strained a cubic one by 3.5%.", "r²SCAN puts the filled 5f levels of plutonium too high and the empty ones too low, so the real gap may be much wider than r²SCAN's, as it was by 1.5 to 2 eV in our tests of three dioxides.", "r²SCAN+U can choose the wrong magnetic order, or give one to a crystal that really has none."], "caution": "The crystal's structure or ground state is in some doubt; see the notes after the results.", "values": {"band_gap_eV": 1.39, "gap_type": "indirect, but nearly direct", "least_direct_gap_eV": 1.41, "band_gap_with_spin_orbit_eV": null, "sizes_of_the_largest_moments_within_atomic_spheres_μB": {"Mn": 2.99, "Pu": 2.84, "O": 0.13}}, "structure": {"cell": {"a": 9.8, "b": 5.57, "c": 7.009, "beta": 90.84}, "sites": [["Sr", "2a", 0, 0, 0], ["Sr", "4i", 0.3337, 0, 0.6999], ["Mn", "4i", 0.3319, 0, 0.1557], ["Pu", "2c", 0, 0, 0.5], ["O", "2b", 0, 0.5, 0], ["O", "4e", 0.25, 0.25, 0], ["O", "4i", 0.159, 0, 0.3161], ["O", "8j", 0.0952, 0.2633, 0.6787]], "relaxed_in": "r²SCAN+U (U = 1.7 eV on Mn)", "starting_structure": "a calculated one from the Alexandria database"}, "ground_state": {"method": "r²SCAN+U", "program": "dft", "energy_above_hull_meV_per_atom": 52, "band_gap_eV": 0.76, "band_gap_with_spin_orbit_eV": 0.72, "magnetic_order": "antiferromagnetic", "kind_of_order_is_decided_in_this_method": false}, "notes_on_the_results": {"notes": ["HSE06 with spin–orbit coupling isn't set up here for magnets. The change that the coupling makes in r²SCAN+U would leave a gap of 1.35 eV, but what it does to this partly filled shell there needn't hold in HSE06.", "The remaining notes are on the crystal's structure and ground state.", "The crystal's relaxation began in space group P-3m1 with 15 atoms in the primitive cell, and didn't keep that symmetry.", "The ground state's moments on plutonium are the spins alone, without the orbital moments that spin–orbit coupling brings. The real moments on plutonium, and their order, may be quite different, or they may vanish.", "The magnetic order is undecided, since a last start reached a state below the one that is given, and no other orders were tried there.", "Against the structure on which the magnetic orders were first compared, the lowest one's relaxation shifts atoms by up to 0.11 Å.", "Relaxed from bonds that are long and short in turn from ion to ion, which the starting structure's symmetry forbids, the crystal reaches a state with parallel spins that lies 29 meV per Mn or Pu atom below the state that is given, with a gap of about 0.2 eV. That shifts atoms by up to 0.37 Å, and the gain includes any tilts or other moves that come with it. So it would distort, and the values are the undistorted crystal's.", "A run with spin–orbit coupling can settle in several states, so it was started both afresh and from the saved density of a run without the coupling. The start from the density gives the values with the coupling, since it ended 13 meV per Pu atom below the fresh start, which had a gap of 0.60 eV. These starts can't rule out a still lower state. Each run that read the density was on the DFT code, and its time includes a repeat of the run that saved it."]}, "run_times": {"this_property": ["HSE06 single point with band energies, 2 runs (30 atoms, 18 k-points, bands at 7 k-points, spin-polarised): 12 to 26 min each on 16 vCPUs (Intel Xeon).", "PBEsol+U single point, 2 runs (30 atoms, 8 k-points, spin-polarised): 41 to 44 s each on 4 vCPUs (Intel Xeon).", "PBEsol+U search for the lowest filling of the orbitals (30 atoms, 8 k-points, spin-polarised, light settings): 5.5 min on 4 vCPUs (Intel Xeon).", "Together these used 10 vCPU-hours."]}}